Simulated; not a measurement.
{"formula": "VFePt3", "space_group": "C2/c", "property": "electric field gradients and quadrupole couplings", "method": {"name": "r²SCAN", "program": "dft", "known_error": "These runs use the DFT code's usual PAW data, as the ground state did."}, "notes": ["The gradients are for atoms at rest. Vzz is the tensor's principal value of largest size. A coupling is the size of eQVzz/h, for the isotope's tabulated quadrupole moment Q (Stone, IAEA, INDC(NDS)-0833, 2021). A site's number counts its element's sites in the structure's order.", "Spin–orbit coupling is left out, which can move the gradients at and beside Pt. In our tests it moved some heavy elements' by next to nothing, and Bi's in Bi₂Se₃ by over half.", "The gradients are those of the magnetic state, whose order, uneven filling of the orbitals or slight distortion can give a site a gradient or an asymmetry that the structure's symmetry forbids. Where it makes a site's atoms differ, the largest is given. An NQR line leaves out the hyperfine field of that order, which would split it.", "The remaining notes are on the crystal's structure and ground state.", "r²SCAN puts the magnetic metals Cr, Fe and Co too low in energy beside many of their compounds, so one that has been made can seem unstable, most of all where that element is among its competing phases.", "r²SCAN can give a metal moments that are too large, or that the real one lacks, and can choose the wrong order."], "caution": "Some of these results are doubtful; see the notes after them.", "values": {"sites": {"V": {"Vzz_1e21_V_per_m2": -1.6, "asymmetry": 0.24, "isotope": "51V", "quadrupole_coupling_size_MHz": 2.01, "highest_NQR_line_MHz": 0.429}, "Fe": {"Vzz_1e21_V_per_m2": 0.81, "asymmetry": 0.02}, "Pt1": {"Vzz_1e21_V_per_m2": 8.05, "asymmetry": 0.09, "Vzz_axis": "at 36° to its shortest bond (to V)"}, "Pt2": {"Vzz_1e21_V_per_m2": 8.52, "asymmetry": 0.07, "Vzz_axis": "at 90° to its shortest bond (to Pt)"}, "Pt3": {"Vzz_1e21_V_per_m2": 10.4, "asymmetry": 0.07, "Vzz_axis": "at 37° to its shortest bond (to V)"}}}, "structure": {"cell": {"a": 4.673, "b": 13.87, "c": 4.67, "beta": 108.42}, "sites": [["V", "4e", 0, 0.1472, 0.25], ["Fe", "4e", 0, 0.3509, 0.25], ["Pt", "4e", 0, 0.5557, 0.25], ["Pt", "4e", 0, 0.7495, 0.25], ["Pt", "4e", 0, 0.9441, 0.25]], "relaxed_in": "r²SCAN", "starting_structure": "a calculated one from the Alexandria database"}, "ground_state": {"method": "r²SCAN", "program": "dft", "energy_above_hull_meV_per_atom": 38, "magnetic_order": "ferrimagnetic"}, "notes_on_the_results": {"notes": ["By Löwdin's projections in the DFT code, Pt1's d orbitals hold 8.98 electrons, and dxy + dx²−y² − (dxz + dyz)/2 − dz² is +0.01, with z along the axis of Vzz; Pt2's d orbitals hold 8.97 electrons, and dxy + dx²−y² − (dxz + dyz)/2 − dz² is −0.05, with z along the axis of Vzz; Pt3's d orbitals hold 8.97 electrons, and dxy + dx²−y² − (dxz + dyz)/2 − dz² is −0.01, with z along the axis of Vzz. These counts move charge from anions to cations, so they compare only between sites with like neighbours, and to about 0.03 electron. A positive imbalance makes Vzz more positive, but uneven p orbitals, which aren't counted, often outweigh it.", "The gradient at Pt1, Pt2 and Pt3 is what is left of large parts that cancel.", "At V and Fe, a coarser mesh of k-points may change the gradient by up to a quarter, or by 0.04 × 10²¹ V/m² where it is small.", "We haven't compared a gradient at Pt1, Pt2 and Pt3 with measurement, so the known error doesn't cover it."]}, "run_times": {"this_property": ["r²SCAN single point with electric field gradients (10 atoms, 2,700 k-points, spin-polarised): 2.3 min on 16 vCPUs (Intel Xeon).", "r²SCAN single point with electric field gradients on a coarser k-mesh as a check (10 atoms, 1,512 k-points, spin-polarised): 1.7 min on 16 vCPUs (Intel Xeon).", "r²SCAN single point (10 atoms, 756 k-points, spin-polarised): 79 s on 16 vCPUs (AMD EPYC).", "Together these used 85 vCPU-minutes."]}}